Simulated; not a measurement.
{"property": "core-level binding energies and their shifts (XPS)", "surface": "bare Ru(0001)", "species": "HI (hydrogen iodide), adsorbed whole. Its I is bonded to 1 Ru of the surface.", "structure_from": "r²SCAN+rVV10 in our DFT code relaxed it, after a search with a learned potential. It's the lowest structure found in which the adsorbate stays whole, but the search also met a lower product of a reaction. In that functional it lies at -0.88 eV from the clean slab and the free adsorbate.", "series": ["Core levels after adsorption of the hydrogen halides on bare Ru(0001), changing the halogen", "Core levels after adsorption of HI on the close-packed faces of bare metals, changing the metal", "Core levels after adsorption of HI on the metals, nitrides and oxides that meet in selective deposition, changing the surface", "Core levels after adsorption of HI on Ru(0001), changing how the surface is ended"], "slab": "The slab was cut from the bulk crystal, with 4 atomic layers. The lowest 2 are held at the bulk's places. Here its cell has 64 Ru, I and H in all, on 1.01 nm², which makes 0.99 of the added species per nm².", "definition": "A binding energy is the energy that takes one electron out of that atom's core shell, with the other electrons relaxed and the nuclei held, as in the main line of an X-ray photoelectron spectrum (XPS). It counts from the Fermi level. For a shift from a gas, the clean face's work function is added. A shift is this line less the other, so that a positive one is a higher binding energy. Its initial-state part is the change in the depth of the shell's Kohn–Sham level without a hole, and its final-state part is the rest, which is negative where the hole is better screened. Satellites, multiplets and vibrations are left out.", "method": "Plane-wave PAW DFT in VASP 6.6.1, in r²SCAN, RPBE and PBEsol, all on that one structure, with a cutoff of 450 eV, real-space projectors, Gaussian smearing of 0.15 eV, a shifted 3×3 mesh, and the Coulomb kernel cut off across the vacuum. The PAW files are Ru, I and H. Each energy is the difference of two self-consistent total energies, with and without the hole (ΔSCF). The hole is spherical and has no spin, and the rest of the core is frozen. The runs have no spin. The electron goes to the Fermi level. Our own classical correction, for a charge and its mirror image with the calculated dipole, takes out the repulsion of the hole's periodic images. Charges are Bader's, from critic2, and count the hole's own. They're only a rough guide to a shift, since a hole makes its atom's basin swell, and the border between two atoms of one element moves easily. So a species' gain of Bader electrons overstates what the hole draws from the slab, most of all where its atom is bonded to the surface. A bond here is a distance within about 0.4 Å of the sum of two covalent radii.", "scale": "The calculation gives only differences, so each functional is made to match one measured line of each element, which no shift depends on: I 3d5/2 at 627.56 eV in HI gas (as given by Beach, 1985); Ru 3d5/2 at 280 eV from the Fermi level in ruthenium (as given by the X-Ray Data Booklet).", "known_errors": "Our lab check was on faces of metals, clean and with atoms or small molecules. r²SCAN missed 19 measured shifts of the substrate's own top atoms by 0.07 eV on average, or 20% of their mean size (RPBE by 0.06 eV and PBEsol by 0.06 eV), and by 0.1 at most, and had the right sign in 15 of the 15 of 0.2 eV or more. It missed 34 binding energies by 0.20 eV on average, or 0.05% (RPBE by 0.26 eV and PBEsol by 0.27 eV), and by 0.7 at most. In a change of those from one species or surface to another it missed by 0.29 eV, or 23% of the changes' mean size. That met our own marks. It had no case like this one, with such a species on this sort of substrate, so these values' errors may be larger. On the molecules by which we chose the PAW files, r²SCAN's shifts differed on average from those of all-electron PySCF, whose whole core relaxes, by 0.05 eV for I (1%; 3 molecules; 0.32 eV in the final-state part alone) and 0.34 eV for Ru (5%; 3 molecules; 0.07 eV in the final-state part alone). In tests on Al, Cu or Ru, a line moved by 0.02 eV on average and 0.07 at most with the holes twice as far apart, at the same coverage (6 holes, in PBEsol); by 0.01 eV on average and 0.02 at most with a finer k-mesh (6 holes, in PBEsol); by 0.04 eV on average and 0.14 at most with a cutoff of 600 eV and exact projectors (6 holes, in r²SCAN). At the top of a tall species the holes' distance moved one by 0.11 eV. No thicker slab of a metal was tested. No shift of a surface species from a free molecule was checked against measurements, and such a one also has the error of the face's vacuum level. The lines are for this coverage, and include the field of the species in the other cells. In three PBEsol tests outside metals, a quarter of the coverage moved a line by 0.14 to 0.37 eV, or 14 to 27% of the species' change to the vacuum level. A line also depends on its structure: bonds 0.02 Å shorter moved one molecule's Hf 4f by 0.22 eV.", "substrate": {"about": "Its own lines are of a hole in a supercell of 96 atoms of the bulk crystal, at the slab's calculated lattice. The scales' crystals have lattices of their own, so even a pure metal's line can differ a little from the one that sets its scale.", "binding_energy_eV": {"Ru 3d5/2": {"r²SCAN": 279.99, "RPBE": 280.0, "PBEsol": 279.99}}, "clean_face's_work_function_eV": {"r²SCAN": 5.05, "RPBE": 4.87, "PBEsol": 5.17}, "work_function_with_the_species_in_r²SCAN_eV": 4.41}, "lines": [{"line": "I 3d5/2", "atom": "I1", "which_is": "I in HI, bonded to H, and to Ru of the surface", "atoms_like_it_with_itself": 1, "bond_lengths_ang": {"H": [1.65], "surface Ru": [2.67]}, "height_over_the_clean_face's_outermost_heavy_atom_ang": 2.7, "binding_energy_eV": {"r²SCAN": 620.73, "RPBE": 620.67, "PBEsol": 620.63}, "shifts": [{"from": "free HI's I bonded to H", "eV": {"r²SCAN": -1.78, "RPBE": -2.02, "PBEsol": -1.75}, "initial-state_part_in_r²SCAN_eV": 1.84, "final-state_part_in_r²SCAN_eV": -3.62}], "in_r²SCAN": {"bader_charge_without_and_with_the_hole_e": [0.16, 0.31], "species'_gain_of_bader_electrons_with_the_hole": 0.81, "correction_for_the_hole's_images_already_included_eV": 0.0}}, {"line": "Ru 3d5/2", "atom": "Ru2", "which_is": "surface Ru bonded to 9 Ru, and to I of the species", "atoms_like_it_with_itself": 1, "bond_lengths_ang": {"Ru": "2.60 to 2.74", "species I": [2.67]}, "height_over_the_clean_face's_outermost_heavy_atom_ang": 0.0, "binding_energy_eV": {"r²SCAN": 279.69, "RPBE": 279.71, "PBEsol": 279.72}, "shifts": [{"from": "the substrate's own line", "eV": {"r²SCAN": -0.31, "RPBE": -0.29, "PBEsol": -0.27}, "initial-state_part_in_r²SCAN_eV": -0.29, "final-state_part_in_r²SCAN_eV": -0.02}], "in_r²SCAN": {"bader_charge_without_and_with_the_hole_e": [-0.06, -0.33], "correction_for_the_hole's_images_already_included_eV": 0.0}}], "agreement_of_the_functionals": {"shifts_whose_sign_they_agree_on": 2, "shifts_whose_sign_they_disagree_on": 0, "their_mean_span": "0.15 eV, or 14% of the shifts' mean size"}, "clean_face's_top_atoms'_binding_energies_in_r²SCAN_eV": ["Ru bonded to 9 Ru, 0.0 Å deep: 279.65", "Ru bonded to 12 Ru, 2.0 Å deep: 280.16"], "structure": {"about": "In Å, with z along the outward normal. The atoms with lines are numbered, and the rest of the species and the slab's nearest atoms follow.", "cell_ang": [[10.788, 0.0, 0.0], [-5.394, 9.343, 0.0], [0.0, 0.0, 20.0]], "atoms": ["I1 0.00 0.00 0.00", "Ru2 0.27 -0.18 -2.65", "H 1.31 -0.78 0.65", "Ru 0.26 -1.73 -4.74", "Ru 1.61 0.60 -4.74", "Ru -1.09 0.61 -4.75", "Ru 1.62 -2.53 -2.70", "Ru 2.98 -0.17 -2.70", "Ru 1.63 2.19 -2.69", "Ru -1.10 -2.54 -2.69", "Ru -1.11 2.19 -2.70", "Ru -2.47 -0.16 -2.70"]}, "run_times": ["the ground state of a slab in VASP, in PBEsol and then RPBE and then r²SCAN (66 atoms): 1,456 s on 16 vCPUs (AMD EPYC).", "a core hole of a slab in VASP, in PBEsol and then RPBE and then r²SCAN, 2 runs (66 atoms): 1,100 to 1,898 s each on 16 vCPUs (AMD EPYC)."]}